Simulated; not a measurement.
{"formula": "YScAu2Sn2", "space_group": "Pm", "property": "orbital make-up of the electronic states", "method": {"name": "r²SCAN, with Löwdin's projections of the states", "program": "our DFT code", "known_error": "In our tests on 61 crystals, our DFT code and VASP agreed within 0.05 eV on a centre and 1 point on a share nine times in ten, but another choice of orbitals often changes a share by 10 to 60% of itself, and typically moves a centre by 0.1 eV, or by 0.3 for an early metal's d and 0.7 for a metal's p."}, "notes": ["Our DFT code projects the states on free atoms' orbitals, made orthogonal by Löwdin's method, and our own script averages over energy, so counts and shares are approximate.", "A shell's centre is the mean energy of the middle 80% of its filled states, over all its element's atoms, and its marks are the means around their 10% and 90% points. Its count includes its share of the bonds, so a formally empty shell has one too.", "Energies are from the valence-band top, and states are counted down to −12 eV, or −17 for Y 4d, Sc 3d, Sn 5s and Sn 5p. A shell may have gaps between its marks, so its centre is a mean and needn't be a level. Weight in a distant band can pull a mark far out, and the centre too.", "The shares of the highest filled and the lowest empty state are means over any states that are degenerate with them. Those within 0.3 eV can differ, since a flatter band nearby can outweigh that state.", "The rest of the states lies in shells that aren't named, such as most elements' outer s, or in no orbital, as between the atoms. Most metals' empty p shells aren't projected on, so their neighbours' counts and shares take in part of that weight.", "The d shells of Y and Sc are wide enough to take in part of the neighbours' states, so their weight in the filled states can be too high.", "These states are calculated without spin–orbit coupling, which would split Au 5d and Sn 5p, and could mix or swap the make-up of the band edges.", "The remaining notes are on the crystal's structure and ground state.", "In an intermetallic compound, boride, carbide or silicide of a transition metal, the gap in r²SCAN can be too wide as well as too narrow.", "With spin–orbit coupling a gap in r²SCAN is usually too narrow, so it needn't be nearer the real one than the gap without."], "values": {"filled_shells": {"Y 4d": {"electrons_per_atom": 2.2, "centre_eV": -2.88, "lower_mark_eV": -7.1, "upper_mark_eV": -0.7}, "Sc 3d": {"electrons_per_atom": 1.8, "centre_eV": -2.33, "lower_mark_eV": -6.3, "upper_mark_eV": -0.6}, "Au 5d": {"electrons_per_atom": 9.5, "centre_eV": -5.63, "lower_mark_eV": -6.2, "upper_mark_eV": -4.8}, "Sn 5s": {"electrons_per_atom": 1.5, "centre_eV": -7.78, "lower_mark_eV": -9.3, "upper_mark_eV": -3.6}, "Sn 5p": {"electrons_per_atom": 3.2, "centre_eV": -2.76, "lower_mark_eV": -6.1, "upper_mark_eV": -1.0}}, "shares_within_0.3_eV_of_the_valence_band_top_percent": {"Sc 3d": 40, "Y 4d": 31, "Sn 5p": 19, "Au 5d": 1, "the rest": 9}, "shares_within_0.3_eV_of_the_conduction_band_bottom_percent": {"Sc 3d": 29, "Y 4d": 29, "Sn 5p": 25, "Au 5d": 11, "the rest": 6}, "shares_of_the_highest_filled_state_percent": {"Sc 3d": 46, "Y 4d": 36, "Sn 5p": 7, "the rest": 10}, "shares_of_the_lowest_empty_state_percent": {"Y 4d": 29, "Sc 3d": 28, "Sn 5p": 27, "Au 5d": 12, "the rest": 4}}, "structure": {"cell": {"a": 9.316, "b": 4.655, "c": 13.965, "beta": 109.42}, "sites": [["Y", "1a", 0, 0, 0], ["Y", "1a", 0.2497, 0, 0.4976], ["Y", "1a", 0.5022, 0, 0.9997], ["Y", "1b", 0.1238, 0.5, 0.7467], ["Sc", "1a", 0.7481, 0, 0.4965], ["Sc", "1b", 0.376, 0.5, 0.2495], ["Sc", "1b", 0.6262, 0.5, 0.747], ["Sc", "1b", 0.8754, 0.5, 0.2502], ["Au", "1a", 0.1871, 0, 0.8736], ["Au", "1a", 0.4412, 0, 0.3702], ["Au", "1a", 0.6862, 0, 0.8673], ["Au", "1a", 0.9305, 0, 0.3711], ["Au", "1b", 0.0658, 0.5, 0.132], ["Au", "1b", 0.3221, 0.5, 0.6254], ["Au", "1b", 0.5677, 0.5, 0.1312], ["Au", "1b", 0.8043, 0.5, 0.6183], ["Sn", "1a", 0.126, 0, 0.2513], ["Sn", "1a", 0.3791, 0, 0.7483], ["Sn", "1a", 0.6263, 0, 0.2504], ["Sn", "1a", 0.8691, 0, 0.7431], ["Sn", "1b", 0.2525, 0.5, 0.0034], ["Sn", "1b", 0.5018, 0.5, 0.4947], ["Sn", "1b", 0.7509, 0.5, 0.9988], ["Sn", "1b", 0.9946, 0.5, 0.4959]], "relaxed_in": "r²SCAN", "starting_structure": "a calculated one from the Open Quantum Materials Database"}, "ground_state": {"method": "r²SCAN", "program": "our DFT code", "energy_above_hull_meV_per_atom": 10, "magnetic_order": "none"}, "run_times": {"this_property": ["Our DFT code, r²SCAN single point with density of states (24 atoms, 84 k-points, 420-point k-mesh for the density of states): 6.2 min on 16 vCPUs (Intel Xeon)."]}}